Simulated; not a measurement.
{"formula": "HgScF5", "space_group": "Immm", "property": "refractive index and optical absorption", "method": {"name": "r²SCAN+rVV10 by independent particles, moved to HSE06's gap, without excitons, local fields, phonons or spin–orbit coupling", "program": "dft", "known_error": "In our tests on 54 crystals with direct gaps over 1.2 eV, it missed the refractive index measured below the gap by 3% on average, while Abbe numbers were about a quarter too high, and absorption near the edge was often only half the measured."}, "notes": ["If p, d or f levels of Hg form a band edge, spin–orbit coupling mixes them, which can brighten a weak or forbidden transition, though not one that parity forbids.", "The onsets rest on HSE06's gap, which is too narrow in such halides, and leave out excitons, which lower a real edge and so take back part of that error. In our tests on five, that gap lay from 1.5 eV under the measured edge of absorption to 0.3 above it.", "The remaining notes are on the crystal's structure and ground state.", "The gap of a halide in r²SCAN+rVV10 is typically 25 to 35% too narrow, by our tests.", "With spin–orbit coupling a gap in r²SCAN+rVV10 is usually too narrow, so it needn't be nearer the real one than the gap without."], "caution": "Some of these results are doubtful; see the notes after them.", "structure": {"cell": {"a": 4.012, "b": 6.783, "c": 8.252}, "sites": [["Hg", "2a", 0, 0, 0], ["Sc", "2c", 0.5, 0.5, 0], ["F", "2d", 0.5, 0, 0.5], ["F", "4h", 0, 0.2959, 0.5], ["F", "4i", 0, 0, 0.2573]], "relaxed_in": "r²SCAN+rVV10", "starting_structure": "a calculated one from the Alexandria database"}, "values": {"refractive_index_at_long_wavelengths": 1.54, "electronic_permittivity": 2.37, "refractive_index_at_589_nm": 1.55, "refractive_index_at_589_nm_by_polarisation": {"along a": 1.55, "along b": 1.53, "along c": 1.58}, "birefringence_at_long_wavelengths": 0.045, "birefringence_at_589_nm": 0.048, "abbe_number": 54, "onset_of_direct_absorption_at_1_per_μm_eV": 5.85, "onset_above_band_gap_eV": 0.97, "onset_of_direct_absorption_at_10_per_μm_eV": 6.15, "direct_absorption_at_589_nm_per_μm": 0, "efficiency_of_an_ideal_solar_cell_0.5_μm_thick_by_direct_absorption_percent": 0.0}, "ground_state": {"method": "r²SCAN+rVV10", "program": "dft", "energy_above_hull_meV_per_atom": 65, "magnetic_order": "none"}, "notes_on_the_results": {"notes": ["Every transition is moved up by 1.48 eV, which makes the least direct gap 5.75 eV, as in HSE06. The band gap in HSE06 is 4.89 eV, and without phonons nothing is absorbed between the two.", "The transition across r²SCAN+rVV10's least direct gap, at Γ, is forbidden or nearly so: its Kane energy 2|p|²/m is under 0.01 eV. The first transition at that point whose mean Kane energy is 1 eV or more lies 0.75 eV higher.", "The polarisations' onsets lie close together: their spread, from where one reaches 1 per μm to where all do, is 0.03 eV.", "Up to 13 eV, the mean ε₂, smoothed by 0.1 eV, has peaks of 0.63 at 6.3 eV, 3.2 at 9.8 eV, 1.5 at 11.2 eV and 1.8 at 12.4 eV.", "Spin–orbit coupling, which is left out, narrows the least direct gap by 0.18 eV, and may move the onsets by as much."]}, "run_times": {"this_property": ["HSE06 single point with band energies (7 atoms, 45 k-points, bands at 5 k-points): 7 s on 16 vCPUs (Intel Xeon).", "r²SCAN+rVV10 single point with independent-particle optics (7 atoms, 144 k-points, 62 bands, k·p interpolation between the k-points): 17 s on 4 vCPUs (Intel Xeon).", "r²SCAN+rVV10 single point with independent-particle optics (7 atoms, 144 k-points, 1 k-point for the optics, 19 empty bands): 10 s on 4 vCPUs (Intel Xeon).", "Together these used 3.7 vCPU-minutes."]}}